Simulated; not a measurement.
{"formula": "BaCrTe3", "space_group": "Pbcm", "property": "relaxed structure and formation energy", "method": {"name": "r²SCAN+rVV10", "program": "dft"}, "notes": ["A learned potential took the relaxation's first steps, and DFT finished it. No distortion of lower symmetry was looked for, except any that an order of spins or orbitals brings, so the crystal may be unstable against one.", "The values with spin–orbit coupling rest on a further run, with no atom moved and the spins started along c. All the others leave it out.", "The hull is built from a list of measured and predicted phases of these elements, in the same method. Most of those were relaxed by a learned potential and then loosely by DFT, which in a few left the potential's cell as it was.", "In our tests the cohesive energies of 22 transition metals missed by 0.4 eV per atom on average, and a compound carries its elements' errors in proportion.", "The states at the Fermi level are averaged over about 0.1 eV.", "A label such as Te1 counts that element's sites, in the structure's order.", "The formation energy is relative to bcc Ba, antiferromagnetic bcc Cr and trigonal Te.", "Our list of phases has no other structure of this formula, so none was compared.", "r²SCAN+rVV10 can give a metal moments that are too large, or that the real one lacks, and can choose the wrong order."], "caution": "Some of these results are doubtful; see the notes after them.", "values": {"formation_energy_eV_per_atom": -1.014, "energy_above_hull_meV_per_atom": 66, "cohesive_energy_eV_per_atom": 3.71, "band_gap_eV": 0.0, "states_at_fermi_level_per_eV_per_atom": 0.19, "unenhanced_sommerfeld_coefficient_mJ_per_K2_per_mol_of_atoms": 0.45, "density_g_per_cm3": 6.2, "volume_Å3_per_atom": 30.67, "magnetic_order": "ferromagnetic", "kind_of_order_is_decided_in_this_method": false, "net_moment_μB_per_formula_unit": 3.24, "formation_energy_with_spin_orbit_eV_per_atom": -1.01, "band_gap_with_spin_orbit_eV": 0.0, "states_at_fermi_level_with_spin_orbit_per_eV_per_atom": 0.21, "dimensions_of_bonding": 3, "is_polar": false, "nearest_neighbours_Å": {"Cr–Te": 2.75, "Te–Te": 3.23, "Ba–Te": 3.39}, "neighbours": {"Ba": "9 Te at 3.39 to 3.82 Å", "Cr": "6 Te (2 at 2.75, 2 at 2.78 and 2 at 2.89 Å) and 2 Cr at 3.23 Å [CrTe₆ octahedron, angles 87 to 94°]", "Te1": "4 Te (2 at 3.23 and 2 at 3.35 Å) and 4 Ba (2 at 3.56 and 2 at 3.63 Å)", "Te2": "2 Cr at 2.89 Å (68° apart) and 4 Ba (1 at 3.39, 2 at 3.53 and 1 at 3.82 Å)", "Te3": "4 Cr (2 at 2.75 and 2 at 2.78 Å) and 1 Ba at 3.47 Å"}, "lowest_mixture_of_other_formulas": [{"formula": "Cr5Te8", "space_group": "C2/m", "share_of_atoms": 0.52, "formation_energy_eV_per_atom": -0.442, "structure_is_from": "the Materials Project"}, {"formula": "BaTe", "space_group": "Fm-3m", "share_of_atoms": 0.24, "formation_energy_eV_per_atom": -2.114, "structure_is_from": "the Materials Project"}, {"formula": "BaTe2", "space_group": "I4/mcm", "share_of_atoms": 0.24, "formation_energy_eV_per_atom": -1.433, "structure_is_from": "the Materials Project"}], "energy_above_that_mixture_meV_per_atom": 66}, "structure": {"cell": {"a": 14.206, "b": 6.691, "c": 6.453}, "sites": [["Ba", "4d", 0.1927, 0.0191, 0.25], ["Cr", "4c", 0.5723, 0.25, 0], ["Te", "4c", 0.998, 0.25, 0], ["Te", "4d", 0.2868, 0.5542, 0.25], ["Te", "4d", 0.4352, 0.0877, 0.25]], "relaxed_in": "r²SCAN+rVV10", "before_relaxation": {"source": "a calculated one from the Alexandria database", "space_group": "Pbcm", "cell": {"a": 14.354, "b": 6.707, "c": 6.529}, "sites": [["Ba", "4d", 0.1923, 0.0158, 0.25], ["Cr", "4c", 0.5716, 0.25, 0], ["Te", "4c", 0.9985, 0.25, 0], ["Te", "4d", 0.2908, 0.5538, 0.25], ["Te", "4d", 0.436, 0.0876, 0.25]]}}, "notes_on_the_results": {"notes": ["Through its 9 Te, Ba shares faces with 4 Ba and 2 Cr, edges with 4 Ba, and corners with 4 Ba and 6 Cr. Through its 6 Te, Cr shares faces with 2 Ba and 2 Cr, edges with 2 Cr, and corners with 6 Ba and 4 Cr (Cr–Te–Cr 133°).", "The magnetic order is undecided, since the lowest states are too close to rank with confidence."], "on_the_method": {"known_error": "On compounds with a large volume per atom in our tests, it missed measured formation enthalpies by 0.06 eV per atom and volumes by 1.7% on average. Its competing phases and elements may have used any of our builds. Put on one zero, their energies agreed within 0.13 meV per atom in nine of ten, but about one magnetic run in fifty ended in another state."}}, "run_times": {"relaxation_and_ground_state": ["The learned potential PET-OMat, first guess at the structure, which DFT may not use (20 atoms): 7 s on 4 vCPUs (Intel Xeon).", "r²SCAN+rVV10 single point (20 atoms, 18 k-points, spin-polarised): 43 s on 4 vCPUs (Intel Xeon).", "r²SCAN+rVV10 single point, 21 runs (spin-polarised): from 14 s (20 atoms, 60 k-points, light settings) to 98 s (40 atoms, 84 k-points) on 16 vCPUs, summing to 16 min.", "r²SCAN+rVV10 relaxation, 4 runs (spin-polarised): from 77 s (20 atoms, 64 k-points, 6 steps) to 6.2 min (40 atoms, 84 k-points, 6 steps) on 16 vCPUs (Intel Xeon), summing to 11 min.", "r²SCAN+rVV10 single point with band energies (20 atoms, 168 k-points, bands at 99 k-points, spin-polarised): 2.4 min on 16 vCPUs (Intel Xeon).", "r²SCAN+rVV10 single point with density of states (20 atoms, 36 k-points, 288-point k-mesh for the density of states, spin-polarised): 83 s on 16 vCPUs (Intel Xeon).", "r²SCAN+rVV10+SOC single point with density of states (20 atoms, 36 k-points, 288-point k-mesh for the density of states): 3.0 min on 16 vCPUs (Intel Xeon).", "Together these used 9.2 vCPU-hours."]}}